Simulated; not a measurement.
{"formula": "MgAgAu2", "space_group": "I4/mmm", "property": "relaxed structure and formation energy", "method": {"name": "r²SCAN", "program": "dft", "known_error": "On alloys and other crystals with few anions or none in our tests, it missed measured formation enthalpies by 0.05 eV per atom and volumes by 1.5% on average. Its competing phases and elements may have used one too. Put on one zero, their energies agreed within 0.13 meV per atom in nine of ten, but about one magnetic run in fifty ended in another state."}, "notes": ["A learned potential took the relaxation's first steps, and DFT finished it. No distortion of lower symmetry was looked for, except any that an order of spins or orbitals brings, so the crystal may be unstable against one.", "The values with spin–orbit coupling rest on a further run, with no atom moved. All the others leave it out.", "The hull is built from a list of measured and predicted phases of these elements, in the same method. Most of those were relaxed by a learned potential and then loosely by DFT, which in a few left the potential's cell as it was.", "In our tests the cohesive energies of 22 transition metals missed by 0.4 eV per atom on average, and a compound carries its elements' errors in proportion.", "The states at the Fermi level are averaged over about 0.1 eV.", "The formation energy is relative to hcp Mg, fcc Ag and fcc Au."], "structure": {"cell": {"a": 4.181, "c": 7.927}, "sites": [["Mg", "2a", 0, 0, 0], ["Ag", "2b", 0, 0, 0.5], ["Au", "4d", 0, 0.5, 0.25]], "relaxed_in": "r²SCAN", "before_relaxation": {"source": "a calculated one from the Open Quantum Materials Database", "space_group": "I4/mmm", "cell": {"a": 4.17, "c": 8.14}, "sites": [["Mg", "2a", 0, 0, 0], ["Ag", "2b", 0, 0, 0.5], ["Au", "4d", 0, 0.5, 0.25]]}}, "values": {"formation_energy_eV_per_atom": -0.356, "energy_above_hull_meV_per_atom": 5, "cohesive_energy_eV_per_atom": 3.21, "band_gap_eV": 0.0, "states_at_fermi_level_per_eV_per_atom": 0.26, "unenhanced_sommerfeld_coefficient_mJ_per_K2_per_mol_of_atoms": 0.62, "density_g_per_cm3": 12.61, "volume_Å3_per_atom": 17.32, "magnetic_order": "none", "formation_energy_with_spin_orbit_eV_per_atom": -0.36, "band_gap_with_spin_orbit_eV": 0.0, "states_at_fermi_level_with_spin_orbit_per_eV_per_atom": 0.28, "dimensions_of_bonding": 3, "is_polar": false, "nearest_neighbours_Å": {"Ag–Au": 2.88, "Mg–Au": 2.88}, "neighbours": {"Mg": "8 Au at 2.88 Å and 4 Ag at 2.96 Å [cuboctahedron]", "Ag": "8 Au at 2.88 Å and 4 Mg at 2.96 Å [cuboctahedron]", "Au": "4 Mg at 2.88 Å, 4 Ag at 2.88 Å and 4 Au at 2.96 Å [cuboctahedron]"}, "lowest_mixture_of_other_formulas": [{"formula": "Mg2Au3", "space_group": "I4/mmm", "share_of_atoms": 0.556, "formation_energy_eV_per_atom": -0.533, "structure_is_from": "Alexandria"}, {"formula": "Ag3Au", "space_group": "Pm-3m", "share_of_atoms": 0.333, "formation_energy_eV_per_atom": -0.059, "structure_is_from": "the Materials Project"}, {"formula": "MgAu3", "space_group": "Cmcm", "share_of_atoms": 0.111, "formation_energy_eV_per_atom": -0.408, "structure_is_from": "the Materials Project"}], "energy_above_that_mixture_meV_per_atom": 5}, "notes_on_the_results": {"notes": ["Another structure of this formula, one from Alexandria in space group Pmmn, lies 4 meV per atom below the crystal, which counts as a tie, and has nearly the same volume.", "No lower state came from starting with parallel spins."]}, "run_times": {"relaxation_and_ground_state": ["The learned potential PET-MAD, first guess at the structure, which DFT may not use (4 atoms): 18 s on 4 vCPUs (AMD EPYC).", "r²SCAN single point, 4 runs (4 atoms): from 6 s (432 k-points, light settings) to 9 s (432 k-points, spin-polarised, light settings) on 4 vCPUs (AMD EPYC), summing to 29 s.", "r²SCAN relaxation (4 atoms, 600 k-points, 8 steps): 18 s on 4 vCPUs (Intel Xeon).", "r²SCAN relaxation (4 atoms, 3,456 k-points, 7 steps): 15 s on 16 vCPUs (AMD EPYC).", "r²SCAN single point with band energies (4 atoms, 800 k-points, bands at 301 k-points): 17 s on 4 vCPUs (AMD EPYC).", "r²SCAN single point with density of states (4 atoms, 2,025 k-points): 14 s on 4 vCPUs (AMD EPYC).", "r²SCAN+SOC single point with density of states (4 atoms, 2,025 k-points): 14 s on 16 vCPUs (AMD EPYC).", "Together these used 14 vCPU-minutes."]}}